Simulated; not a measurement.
{"title": "First ligand exchange, on α-cristobalite SiO₂(101) with 4.9 single silanols per nm²: B(OiPr)₃ binds at O–H and loses OiPr as iPrOH", "sort": "first ligand exchange", "process": "Steps of this sort occur in a precursor's half-cycle of atomic layer deposition. These molecules and this surface are one of many combinations that were calculated for comparison, and need not be a working process.", "equation": "O–H* + B(OiPr)₃ → O–B(OiPr)₂* + iPrOH", "notation": "A star marks what is bound to the surface. OiPr is isopropoxo.", "surface": "α-cristobalite SiO₂(101) with 4.9 single silanols per nm²", "molecules": ["B(OiPr)₃, triisopropoxyborane", "iPrOH, isopropanol"], "series": [{"series": "on several surfaces: B(OiPr)₃ binds at X–H and loses OiPr as iPrOH", "what_changes": "the surface", "here": "α-cristobalite SiO₂(101) with 4.9 single silanols per nm²"}, {"series": "on α-cristobalite SiO₂(101) with 4.9 single silanols per nm²: M(OiPr)₃ binds at O–H and loses OiPr as iPrOH", "what_changes": "the central atom M", "here": "B"}, {"series": "on α-cristobalite SiO₂(101) with 4.9 single silanols per nm²: BL₃ binds at O–H and loses L as HL", "what_changes": "the ligand L", "here": "OiPr"}], "method": {"slab": "The slab was cut from the bulk crystal, with two sheets of tetrahedra. Its lowest layers are held at the bulk's places, and their cut bonds are capped with H. Its top was annealed with the learned potential PET-MAD-S 1.6, and r²SCAN+rVV10 then chose among several forms. The cell has r²SCAN+rVV10's own lattice constants. For this record DFT relaxed all but the 40 held atoms of the slab's 112 (Si₃₂H₁₆O₆₄), in a periodic cell of 12.86 by 12.86 Å at 99° (1.63 nm²) that is 25 Å high. Any DFT that went into making the slab beforehand, as for its lattice constants, was done in our DFT code, another plane-wave PAW code.", "dft": "Plane-wave PAW DFT in VASP 6.6.1, with a cutoff of 500 eV, the Γ point alone, Gaussian smearing of 0.01 eV and a dipole correction. Each gas is one molecule in a box, at the same cutoff. The PAW datasets are VASP's B_GW, C_GW_new, H_GW, O_GW_new and Si, whose projectors are applied in real space on slabs. Structures were converged on r²SCAN+rVV10's own forces, to 0.03 eV/Å unless a doubt says otherwise, by our optimiser, in which a learned potential only chooses the next point. Each energy is then a single point from a fresh start, with its total moment held at a whole number. Where a closed shell on a slab had orbitals that polarise easily, or a narrow gap, a start with opposed moments was tried too, and a triplet if that won, if the gap was narrow or, in r²SCAN+rVV10, if one atom had filled and empty levels close together. A molecule with a small gap was tried at other total moments. Other methods began from r²SCAN+rVV10's moments, and on a slab kept an open shell's total. The lowest state is given, and that search can miss a lower one. The values in HSE06-D3(BJ), rev-vdW-DF2 and RPBE are such single points on r²SCAN+rVV10's structures, and not those methods' own minima or saddles. RPBE has no dispersion term, so can put a state that dispersion binds, as it does a large adsorbed molecule, far too high. Short launches in RPBE start each run, seed its spins, and print the charges of r²SCAN+rVV10's orbitals, which they then hold still. Their energies and forces, of which VASP can warn, aren't used.", "search": "Paths were searched with the potential PET-MAD (PET-MAD-S 1.6, learned from r²SCAN without spin), with D3(BJ) added. From 8 choices of reacting atoms it relaxed 217 poses with the bonds half made, tried to climb from 32 of them to saddles, and drove the bonds from 20 other starts, and found 51 paths, repeats included. The choices were of these sorts: at an OH bonded to one Si, with that group's own hydrogen; at an OH bonded to one Si, with the proton of a neighbour, an OH bonded to one Si. A second learned potential made 165 further searches for saddles and relaxed 200 poses of the adsorbed gas. The path that is given began as the second potential's proposal. 9 of the lowest paths were then tried in DFT. The record gives one that runs downhill from the gas if there is one, and otherwise the lowest, preferring those without side reactions. Each saddle has a negative curvature in DFT, and was followed down on both sides. A lower path, or another reaction altogether, may exist. Any barrier between the gas and the path's start wasn't searched for in DFT.", "clusters": "A value “on a cluster” is the slab's in HSE06-D3(BJ), plus the named method's less HSE06-D3(BJ)'s on C9H29BO5Si2, which is cut from each structure around the reacting atoms, with H on its 6 cut bonds. A gas is its own cluster. Those runs are PySCF's, all-electron and scalar-relativistic (X2C), with density fitting and no counterpoise correction. The functionals are in x2c-TZVPPall with added diffuse functions, and the VV10 and rVV10 terms are evaluated on densities that were converged without them. Whatever the cluster leaves out, such as most of a molecule's binding by dispersion, stays the hybrid's. As a test of the cut, the change from r²SCAN+rVV10 to HSE06-D3(BJ) in the barrier differs by 0.08 eV between cluster and slab, or 9% of that value. In six other cases, ωB97M-V's values on a cluster lay a mean 0.07 eV (6%) from its values on the whole slab in our DFT code, mostly binding more, and 0.19 eV (25%) for one adsorption.", "zero_point_terms": "They are harmonic, from the vibrations of 12 atoms at and around the reacting bonds, with all the others held. Each is for r²SCAN+rVV10's own states, and needn't suit a method whose value is between others. None is given for a value whose free molecule isn't wholly among those atoms. DFT's are from central differences of 0.03 Å, which soften the turning of an X–H, so that a free H₂'s or HF's reads up to about 200i cm⁻¹. "}, "known_errors": ["This sort of step missed our check against measurements. Against 4 measured apparent activation energies, of silanes with silica's OH and of water with Al–CH₃, with zero-point terms added, r²SCAN+rVV10 was off by 0.27 eV on average (31% of their mean size), and too low in 2. On the same structures the error was 0.26 eV (30%) in HSE06-D3(BJ), 0.28 eV (33%) in rev-vdW-DF2, 0.48 eV (56%) in RPBE. Of 5 differences over 0.3 eV between those cases, r²SCAN+rVV10 had the right sign in 3, and was off by 0.45 eV (55%) on average. One reference was measured in supercritical CO₂, and one is our slope through two measured rates. No barrier of a metal precursor, or on a nitride, was checked. As a rough test of energies, one molecule's ligand exchanges in r²SCAN+rVV10 released this share of a whole cycle's measured heat, which includes the film's condensation: 72% for Al₂O₃. These checks, and any counts of repeated searches, are from calculations in our DFT code, another code. On our DFT code's structures for 81 cases, VASP's barriers and energies differed from that code's by a mean 0.016 eV in r²SCAN+rVV10 (1.4% of their mean size), by 0.009 eV or less in HSE06-D3(BJ) and RPBE (under 1%), and by 0.031 eV in rev-vdW-DF2 (3%). In the 38 quickest of 64 cases that were repeated whole, r²SCAN+rVV10's values differed by a median 0.013 eV (1%). But three of those searches ended with another path or site, and had values up to fourfold, or 1.5 eV, apart.", "In 97 random steps of this kind, searched with one potential, a second search with twice the tries found a path more than 0.1 eV lower, or one with no barrier, in 16, where barriers averaged 0.9 eV. Three slower ones hadn't ended, and neither search can find a mechanism that wasn't among its routes.", "In our DFT code, a finer k-mesh moved barriers and reaction energies by under 0.01 eV on average (under 1%), and by 0.17 eV at most.", "Energies are electronic ones, extrapolated to no smearing, with no zero-point, thermal or entropy terms and no spin–orbit coupling. They hold for this slab and coverage, and the slab's size wasn't varied for this case."], "reacting_bonds": {"site_and_mechanism": "at an OH bonded to one Si, with the proton of a neighbour, an OH bonded to one Si", "bonds_to_form": ["H101–O128", "B113–O105"], "bonds_to_break": ["O97–H101"], "pairs_that_the_search_drew_together": ["H109–O97"], "bonds_free_to_break_or_stay": ["B113–O128", "O105–H109"]}, "outcome": "One saddle was found on the path.", "values": [{"quantity": "barrier", "definition": "The energy of the saddle less that of the adsorbed complex. The path itself starts 0.27 eV above the latter, and no barrier between those two was calculated.", "eV": {"r²SCAN+rVV10": 0.96, "HSE06-D3(BJ)": 1.0, "rev-vdW-DF2": 0.85, "RPBE": 1.32, "ωB97M-V on a cluster": 1.06}, "agreement": "The slab's 3 methods with dispersion span 0.15 eV, or 16% of r²SCAN+rVV10's value.", "zero_point_term_to_add_eV": {"r²SCAN+rVV10": -0.12}}, {"quantity": "saddle's energy from the gas", "definition": "The energy of the saddle less that of the reactants apart. It's negative where the saddle lies below the gas's level.", "eV": {"r²SCAN+rVV10": -0.11, "HSE06-D3(BJ)": -0.03, "rev-vdW-DF2": -0.09, "RPBE": 1.72, "ωB97M-V on a cluster": 0.03}, "agreement": "The slab's 3 methods with dispersion agree on the sign, and span 0.08 eV, or 73% of r²SCAN+rVV10's value. RPBE, without dispersion, has the opposite sign to r²SCAN+rVV10. ωB97M-V on a cluster has the opposite sign to r²SCAN+rVV10."}, {"quantity": "reverse barrier", "definition": "The energy of the saddle less that of the path's end.", "eV": {"r²SCAN+rVV10": 1.11, "HSE06-D3(BJ)": 1.21, "rev-vdW-DF2": 1.03, "RPBE": 1.67, "ωB97M-V on a cluster": 1.27}, "agreement": "The slab's 3 methods with dispersion span 0.18 eV, or 16% of r²SCAN+rVV10's value.", "zero_point_term_to_add_eV": {"r²SCAN+rVV10": -0.15}}, {"quantity": "largest rise", "definition": "Each method's own largest rise from one state to a later one, between the reactants and the products, among the states that it calculated. In r²SCAN+rVV10 it's from the adsorbed complex to the saddle.", "eV": {"r²SCAN+rVV10": 0.96, "HSE06-D3(BJ)": 1.0, "rev-vdW-DF2": 0.85, "RPBE": 1.72, "ωB97M-V on a cluster": 1.06}, "agreement": "The slab's 3 methods with dispersion span 0.15 eV, or 16% of r²SCAN+rVV10's value.", "zero_point_term_to_add_eV": {"r²SCAN+rVV10": -0.12}}, {"quantity": "adsorption energy", "definition": "The energy of the adsorbed complex less that of the reactants apart. It's negative where the gas binds, before it reacts. Only places near the reacting sites were searched.", "eV": {"r²SCAN+rVV10": -1.08, "HSE06-D3(BJ)": -1.03, "rev-vdW-DF2": -0.94, "RPBE": 0.4, "ωB97M-V on a cluster": -1.03}, "agreement": "The slab's 3 methods with dispersion agree on the sign, and span 0.14 eV, or 13% of r²SCAN+rVV10's value. RPBE, without dispersion, has the opposite sign to r²SCAN+rVV10."}, {"quantity": "reaction energy", "definition": "The energy of the products apart less that of the reactants apart. It's negative where the step releases energy. The surface after was relaxed from this path's end, and may not be in its lowest form.", "eV": {"r²SCAN+rVV10": -0.56, "HSE06-D3(BJ)": -0.61, "rev-vdW-DF2": -0.5, "RPBE": 0.09, "ωB97M-V on a cluster": -0.59}, "agreement": "The slab's 3 methods with dispersion agree on the sign, and span 0.11 eV, or 20% of r²SCAN+rVV10's value. RPBE, without dispersion, has the opposite sign to r²SCAN+rVV10."}, {"quantity": "reaction energy before anything leaves", "definition": "The energy of the path's end less that of the reactants apart.", "eV": {"r²SCAN+rVV10": -1.23, "HSE06-D3(BJ)": -1.25, "rev-vdW-DF2": -1.12, "RPBE": 0.05, "ωB97M-V on a cluster": -1.24}, "agreement": "The slab's 3 methods with dispersion agree on the sign, and span 0.13 eV, or 11% of r²SCAN+rVV10's value. RPBE, without dispersion, has the opposite sign to r²SCAN+rVV10."}, {"quantity": "desorption energy of what leaves", "definition": "The energy of the products apart less that of the path's end. It includes the surface's relaxation afterwards, and no barrier to it was searched for.", "eV": {"r²SCAN+rVV10": 0.67, "HSE06-D3(BJ)": 0.64, "rev-vdW-DF2": 0.62, "RPBE": 0.04, "ωB97M-V on a cluster": 0.65}, "agreement": "The slab's 3 methods with dispersion agree on the sign, and span 0.05 eV, or 7% of r²SCAN+rVV10's value. RPBE, without dispersion, has the same sign as r²SCAN+rVV10."}], "rate_constants": {"about": "log₁₀ of rates in s⁻¹ over one saddle at one site, by harmonic transition-state theory. Each takes its method's energies, and r²SCAN+rVV10's quantum vibrations of the atoms that the zero-point terms cover, with those under 50 cm⁻¹ raised to that. The spread is that of the methods with dispersion. It isn't the whole error, since tunnelling, other paths, anharmonic motion and the other atoms' entropy are left out. None is given where a barrier is too low for the theory, or from a molecule that the method binds by under 3kT. They haven't been checked against measurements, and aren't rates of growth or etching.", "tables": [{"of": "From the adsorbed complex over the saddle. The molecule can desorb instead, so this doesn't rank gases by how readily they react.", "rates": [{"celsius": 100, "log10_per_second": {"r²SCAN+rVV10": 0.8, "HSE06-D3(BJ)": 0.4, "rev-vdW-DF2": 2.3, "RPBE": null, "ωB97M-V on a cluster": -0.5}, "spread_in_decades": 2.8}, {"celsius": 200, "log10_per_second": {"r²SCAN+rVV10": 3.1, "HSE06-D3(BJ)": 2.8, "rev-vdW-DF2": 4.3, "RPBE": null, "ωB97M-V on a cluster": 2.1}, "spread_in_decades": 2.2}, {"celsius": 300, "log10_per_second": {"r²SCAN+rVV10": 4.6, "HSE06-D3(BJ)": 4.3, "rev-vdW-DF2": 5.6, "RPBE": null, "ωB97M-V on a cluster": 3.8}, "spread_in_decades": 1.8}, {"celsius": 400, "log10_per_second": {"r²SCAN+rVV10": 5.7, "HSE06-D3(BJ)": 5.4, "rev-vdW-DF2": 6.5, "RPBE": null, "ωB97M-V on a cluster": 4.9}, "spread_in_decades": 1.6}]}, {"of": "Backwards from the path's end over the saddle. The molecule can desorb instead, so this doesn't rank gases by how readily they react.", "rates": [{"celsius": 100, "log10_per_second": {"r²SCAN+rVV10": -0.8, "HSE06-D3(BJ)": -2.2, "rev-vdW-DF2": 0.3, "RPBE": null, "ωB97M-V on a cluster": -3.0}, "spread_in_decades": 3.3}, {"celsius": 200, "log10_per_second": {"r²SCAN+rVV10": 1.9, "HSE06-D3(BJ)": 0.8, "rev-vdW-DF2": 2.8, "RPBE": null, "ωB97M-V on a cluster": 0.2}, "spread_in_decades": 2.6}, {"celsius": 300, "log10_per_second": {"r²SCAN+rVV10": 3.6, "HSE06-D3(BJ)": 2.7, "rev-vdW-DF2": 4.3, "RPBE": null, "ωB97M-V on a cluster": 2.2}, "spread_in_decades": 2.1}, {"celsius": 400, "log10_per_second": {"r²SCAN+rVV10": 4.8, "HSE06-D3(BJ)": 4.1, "rev-vdW-DF2": 5.5, "RPBE": null, "ωB97M-V on a cluster": 3.6}, "spread_in_decades": 1.9}]}]}, "notes": ["A separate search over sites and conformers found no product of this equation alone that lies more than 0.05 eV below this path's.", "HSE06-D3(BJ)'s exact exchange is on VASP's coarser grid (PRECFOCK = Fast). "], "states": {"about": "All of these are r²SCAN+rVV10's, unless a key names another method. An atom's number is its place in the cell, and a bonded neighbour is any atom within about 1.3 times the sum of the covalent radii, which at a saddle can be a mere contact. Energies count from the surface before the step, with any arriving gas far away. An imaginary wavenumber is from DFT's curvature along a direction that the optimiser's model gave, so its size is roughly a lower limit. Stiff vibrations are the harmonic ones above 1300 cm⁻¹, of the atoms around the reacting bonds alone. A slab's gap and edges are those of the whole thin slab at its k-points, surface states and underside included, so they aren't the material's own. Where a molecule has no bound empty level, its LUMO is a state of its box. The dipole is the whole cell's, and is positive where its positive end is on top. Bader's charges are from VASP's smooth valence density, in basins that critic2 found, and in tests lay up to 0.23 e from those of our DFT code (about 6% of Si's, and 10% of H's). ", "in_order": [{"state": "the surface before the step", "is": "a minimum", "lengths_Å": {"O97–H101": 0.97, "H109–O97": 2.53, "O105–H109": 0.96}, "stiff_vibrations_per_cm": [3696, 3772], "bonded_neighbours_Å": {"O97": "H101 0.97, Si73 1.63", "H101": "O97 0.97", "O105": "H109 0.96, Si81 1.63", "H109": "O105 0.96"}, "bader_charges_e": {"O97": -1.5, "H101": 0.69, "O105": -1.47, "H109": 0.68}, "gap_eV": {"r²SCAN+rVV10": 6.71, "HSE06-D3(BJ)": 7.75}, "band_edges_from_the_vacuum_eV": {"r²SCAN+rVV10": {"highest_filled": -8.31, "lowest_empty": -1.59}, "HSE06-D3(BJ)": {"highest_filled": -9.19, "lowest_empty": -1.44}}, "dipole_e_Å": -0.1}, {"state": "the arriving gas", "is": "a molecule of BC₉H₂₁O₃", "lengths_Å": {"B113–O128": 1.37}, "stiff_vibrations_per_cm": [1315, 1344, 1380, 1392, 3026], "bonded_neighbours_Å": {"B113": "O117 1.37, O139 1.37, O128 1.37", "O128": "B113 1.37, C126 1.44"}, "bader_charges_e": {"B113": 2.36, "O128": -1.38}, "homo_lumo_gap_eV": {"r²SCAN+rVV10": 6.5, "HSE06-D3(BJ)": 7.02}}, {"state": "the adsorbed complex", "is": "a minimum off the path, the lowest that was found with the gas whole, which may lie at another site", "energy_eV": -1.08, "lengths_Å": {"B113–O128": 1.37, "O139–H110": 1.81, "O117–H109": 1.93}, "stiff_vibrations_per_cm": [1303, 1336, 1352, 1386, 3059, 3628, 3737], "bonded_neighbours_Å": {"H109": "O105 0.97", "H110": "O106 0.98", "B113": "O117 1.36, O128 1.37, O139 1.37", "O117": "B113 1.36, C115 1.46", "O128": "B113 1.37, C126 1.45", "O139": "B113 1.37, C137 1.46"}, "bader_charges_e": {"H109": 0.71, "H110": 0.69, "B113": 2.37, "O117": -1.38, "O128": -1.39, "O139": -1.37, "sum over the atoms from the gas": 0.07}, "gap_eV": {"r²SCAN+rVV10": 6.19, "HSE06-D3(BJ)": 7.11}, "dipole_e_Å": 0.57}, {"state": "the path's start", "is": "a minimum", "energy_eV": -0.8, "lengths_Å": {"H101–O128": 1.72, "B113–O105": 3.02, "O97–H101": 0.98, "H109–O97": 2.18, "B113–O128": 1.39, "O105–H109": 0.97}}, {"state": "the saddle", "is": "a saddle", "energy_eV": -0.11, "lengths_Å": {"H101–O128": 1.11, "B113–O105": 1.61, "O97–H101": 1.31, "H109–O97": 1.38, "B113–O128": 1.55, "O105–H109": 1.11}, "angles_deg": {"O97–H101–O128": 158, "B113–O128–H101": 113, "O128–B113–O105": 96, "H109–O105–B113": 105}, "imaginary_wavenumber_per_cm": 552, "stiff_vibrations_per_cm": [1309, 1359, 1629, 1702, 1874, 3037], "bonded_neighbours_Å": {"O97": "Si73 1.61", "H101": "O128 1.11", "O105": "H109 1.11, B113 1.61, Si81 1.67", "H109": "O105 1.11", "B113": "O117 1.38, O139 1.41, O128 1.55, O105 1.61", "O128": "H101 1.11, C126 1.46, B113 1.55"}, "bader_charges_e": {"O97": -1.49, "H101": 0.67, "O105": -1.54, "H109": 0.67, "B113": 2.4, "O128": -1.32}, "gap_eV": {"r²SCAN+rVV10": 5.37, "HSE06-D3(BJ)": 6.4}, "dipole_e_Å": 0.34}, {"state": "the path's end", "is": "a minimum", "energy_eV": -1.23, "lengths_Å": {"H101–O128": 0.97, "B113–O105": 1.38, "O97–H101": 2.01, "H109–O97": 0.97, "B113–O128": 2.95, "O105–H109": 3.61}, "stiff_vibrations_per_cm": [1338, 1352, 1380, 1386, 2968, 3609, 3697], "bonded_neighbours_Å": {"O97": "H109 0.97, Si73 1.64", "H101": "O128 0.97", "O105": "B113 1.38, Si81 1.60", "H109": "O97 0.97", "B113": "O117 1.36, O139 1.36, O105 1.38", "O128": "H101 0.97, C126 1.45"}, "bader_charges_e": {"O97": -1.49, "H101": 0.65, "O105": -1.62, "H109": 0.68, "B113": 2.37, "O128": -1.21}, "gap_eV": {"r²SCAN+rVV10": 5.58, "HSE06-D3(BJ)": 6.57}, "dipole_e_Å": 0.32}, {"state": "the surface after the step", "is": "a minimum", "lengths_Å": {"B113–O105": 1.36, "H109–O97": 0.97, "O105–H109": 3.65}, "stiff_vibrations_per_cm": [1360, 1413, 3734], "bonded_neighbours_Å": {"O97": "H109 0.97, Si73 1.63", "O105": "B113 1.36, Si81 1.59", "H109": "O97 0.97", "B113": "O117 1.35, O105 1.36, O139 1.37"}, "bader_charges_e": {"O97": -1.48, "O105": -1.63, "H109": 0.68, "B113": 2.39}, "gap_eV": {"r²SCAN+rVV10": 5.89, "HSE06-D3(BJ)": 6.87}, "band_edges_from_the_vacuum_eV": {"r²SCAN+rVV10": {"highest_filled": -7.11, "lowest_empty": -1.22}, "HSE06-D3(BJ)": {"highest_filled": -7.92, "lowest_empty": -1.05}}, "dipole_e_Å": 0.23}, {"state": "the leaving gas", "is": "a molecule of C₃H₈O", "lengths_Å": {"H101–O128": 0.96}, "stiff_vibrations_per_cm": [1334, 1386, 2946, 3786], "bonded_neighbours_Å": {"H101": "O128 0.96", "O128": "H101 0.96, C126 1.43"}, "bader_charges_e": {"H101": 0.62, "O128": -1.19}, "homo_lumo_gap_eV": {"r²SCAN+rVV10": 6.26, "HSE06-D3(BJ)": 6.87}}]}, "structures": {"about": "Positions in Å of the reacting groups and the atoms that hold them, with the vacuum along +z. The slab is periodic in its plane, so two bonded atoms may be printed a cell apart. The minima and saddles are r²SCAN+rVV10's.", "the path's start": "Si73 4.89 7.48 12.37; Si81 5.08 12.18 12.75; O97 5.04 8.29 13.76; H101 4.35 8.26 14.47; O105 4.92 11.37 14.14; H109 5.19 10.44 14.09; B113 3.48 9.96 16.39; C114 5.84 8.56 18.09; C115 5.84 9.56 16.95; C116 7.00 10.53 17.01; O117 4.63 10.35 17.00; H118 5.78 9.08 19.05; H119 6.75 7.96 18.07; H120 4.99 7.87 18.00; H121 5.87 9.02 15.99; H122 7.94 9.99 16.91; H123 6.93 11.26 16.20; H124 6.99 11.06 17.97; C125 2.73 6.42 15.74; C126 2.33 7.78 16.27; C127 0.93 8.19 15.86; O128 3.34 8.72 15.79; H129 3.74 6.16 16.05; H130 2.04 5.65 16.11; H131 2.68 6.40 14.64; H132 2.41 7.77 17.37; H133 0.22 7.41 16.15; H134 0.64 9.13 16.33; H135 0.87 8.30 14.78; C136 3.28 13.09 16.30; C137 2.44 12.09 17.06; C138 0.99 12.51 17.22; O139 2.41 10.81 16.36; H140 2.94 13.18 15.27; H141 3.20 14.08 16.77; H142 4.33 12.79 16.28; H143 2.89 11.91 18.05; H144 0.52 12.63 16.24; H145 0.43 11.77 17.79; H146 0.93 13.47 17.75", "the saddle": "Si73 4.88 7.58 12.33; Si81 5.04 12.06 12.67; O97 4.99 8.55 13.61; H101 4.17 8.89 14.57; O105 4.91 10.99 13.94; H109 5.07 9.93 13.64; B113 4.31 10.93 15.43; C114 6.85 9.60 17.55; C115 6.54 10.26 16.23; C116 7.65 11.21 15.80; O117 5.32 11.00 16.38; H118 6.98 10.36 18.33; H119 7.78 9.02 17.48; H120 6.05 8.93 17.86; H121 6.42 9.49 15.46; H122 8.60 10.68 15.71; H123 7.42 11.67 14.83; H124 7.76 12.01 16.54; C125 3.57 7.44 16.45; C126 3.10 8.88 16.47; C127 1.59 9.01 16.45; O128 3.64 9.55 15.28; H129 4.66 7.38 16.42; H130 3.21 6.92 17.34; H131 3.16 6.92 15.57; H132 3.52 9.41 17.33; H133 1.16 8.56 17.34; H134 1.29 10.06 16.41; H135 1.18 8.50 15.57; C136 4.10 14.15 15.74; C137 3.45 13.00 16.48; C138 2.10 13.34 17.08; O139 3.27 11.88 15.58; H140 3.47 14.49 14.91; H141 4.24 15.00 16.42; H142 5.08 13.86 15.36; H143 4.12 12.66 17.27; H144 1.40 13.68 16.32; H145 1.68 12.47 17.59; H146 2.21 14.14 17.81", "the path's end": "Si73 4.92 7.47 12.38; Si81 5.03 12.36 12.77; O97 5.09 8.07 13.89; H101 3.67 9.10 14.86; O105 4.88 11.64 14.20; H109 6.00 8.21 14.18; B113 4.55 12.01 15.49; C114 6.37 9.60 17.47; C115 6.30 10.54 16.29; C116 7.58 11.32 16.07; O117 5.21 11.46 16.54; H118 6.59 10.15 18.39; H119 7.16 8.86 17.32; H120 5.42 9.08 17.61; H121 6.06 9.98 15.38; H122 8.41 10.63 15.88; H123 7.49 11.98 15.21; H124 7.82 11.92 16.95; C125 2.74 7.24 16.05; C126 2.31 8.67 16.26; C127 0.80 8.84 16.14; O128 2.93 9.55 15.30; H129 3.82 7.13 16.14; H130 2.27 6.59 16.79; H131 2.44 6.89 15.06; H132 2.63 9.01 17.26; H133 0.29 8.25 16.91; H134 0.51 9.89 16.26; H135 0.46 8.50 15.16; C136 3.02 14.84 17.05; C137 3.18 13.33 17.01; C138 1.90 12.59 17.35; O139 3.58 12.95 15.67; H140 2.23 15.17 16.37; H141 2.77 15.16 18.06; H142 3.95 15.33 16.75; H143 3.97 13.02 17.70; H144 1.11 12.85 16.63; H145 2.06 11.51 17.31; H146 1.55 12.86 18.35"}, "run_times": ["search for the step's paths with the learned potential PET-MAD and D3(BJ) (146 atoms): 7,541 s on 16 vCPUs (AMD EPYC).", "first guesses at the step's saddles with the learned potential PET-MAD and D3(BJ) (146 atoms): 1,058 s on 16 vCPUs (AMD EPYC).", "searches for saddles and their ends with a learned potential, and not DFT, 3 runs (146 atoms): 52 to 180 s each on one shared H100.", "relaxations with a learned potential, and not DFT, 2 runs (134 to 146 atoms): 44 to 54 s each on one shared H100.", "checks of the proposed structures with the learned potential PET-MAD and D3(BJ), 2 runs (146 atoms): 75 to 389 s each on 8 vCPUs (AMD EPYC, Intel Xeon).", "search for the lowest product with the learned potential PET-MAD and D3(BJ) (146 atoms): 839 s on 16 vCPUs (AMD EPYC).", "single points of a molecule or a capped cluster in HSE06-D3(BJ), ωB97M-V, r²SCAN+rVV10, in a triple-zeta basis, in PySCF, 2 runs (12 atoms): 70 to 77 s each on 8 vCPUs (AMD EPYC).", "single points of a molecule or a capped cluster in HSE06-D3(BJ), ωB97M-V, r²SCAN+rVV10, in a triple-zeta basis, in PySCF, 5 runs (34 to 46 atoms): 275 to 731 s each on 16 vCPUs (AMD EPYC, Intel Xeon)."]}